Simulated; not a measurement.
{"formula": "CaSc2S4", "space_group": "Pnma", "property": "point defect", "of": {"defect": "Cl on S's site", "site": ["S", "4c", 0.4668, 0.25, 0.285]}, "method": {"name": "HSE06 supercell at one k-point, with the atoms held where r²SCAN left them after a search in PBEsol, and corrected for its size", "program": "VASP 6.6.1, with our DFT code for the band gap and the permittivities, and pydefect 0.10.1 for the correction"}, "notes": ["Only the nearest neighbours are listed, so longer bonds may be left out.", "A shallow level's depth isn't the hybrid's own, since the model takes its mass and permittivity from the study in r²SCAN.", "The remaining notes are on the crystal's structure and ground state.", "The gap in r²SCAN is typically 20 to 30% too narrow, by our tests."], "caution": "Some of these results are doubtful; see the notes after them.", "values": {"host_band_gap_eV": 2.27, "stable_charges": [1, 0], "transition_levels": [{"charges": "+1/0", "above_valence_band_eV": 2.24, "below_conduction_band_eV": 0.03, "kind": "shallow donor"}]}, "structure": {"cell": {"a": 11.541, "b": 3.735, "c": 13.491}, "sites": [["Ca", "4c", 0.2399, 0.25, 0.1668], ["Sc", "4c", 0.0574, 0.25, 0.3879], ["Sc", "4c", 0.0857, 0.25, 0.9033], ["S", "4c", 0.0916, 0.25, 0.5748], ["S", "4c", 0.298, 0.25, 0.831], ["S", "4c", 0.3747, 0.25, 0.533], ["S", "4c", 0.4668, 0.25, 0.285]], "relaxed_in": "r²SCAN", "starting_structure": "a measured one from the Crystallography Open Database"}, "ground_state": {"method": "r²SCAN", "program": "our DFT code", "energy_above_hull_meV_per_atom": 0, "magnetic_order": "none"}, "notes_on_the_results": {"notes": ["Charges from +1 to −1 were calculated, in a supercell of 84 atoms whose images lie 11.2 Å apart. There, at one mean-value k-point, away from Γ, VASP relaxed twelve defect structures with PBEsol, and then, with r²SCAN, the best at each charge that the defect held. A relaxation stops, often at its first step in the second functional, once it is predicted to gain under 4 meV more in the first or 8 meV in the second, and that gain is counted. One that runs out of steps may have up to 50 meV left. The size correction (after Kumagai and Oba) uses a static permittivity of 17.9 to 20.0 by axis. Of three sites it is on the one that is lowest at a charge of +1, by 0.21 and 0.25 eV in PBEsol. Its other charges were started only there, and on another site its levels may differ. Of the four sites that S has, only three were calculated.", "VASP then ran HSE06 on two of the defect's structures and on the perfect cell, with the atoms held. Those are the states that were stable in r²SCAN or might become so, and the hybrid hasn't tested any other charge. The valence-band top is the perfect cell's highest level, moved by r²SCAN's step from its k-point to the true top, and the gap of 2.3 eV is HSE06's by our DFT code.", "As the Fermi level rises through the gap, the defect's charge goes from +1 to 0. (+1/0) is shallow: no deeper state of its electron was found, and a hydrogen-like model with a calculated band mass of 0.66 free-electron masses binds it by roughly 0.025 eV. No negative state was found to be stable in the gap.", "Counting from the valence-band top, the study from r²SCAN's energies, in the same gap, has (+1/0) shallow, about 0.025 eV from the conduction-band bottom by a hydrogen-like model.", "At a charge of +1, it has 3 Sc at 2.65 to 2.71 Å and 1 Ca at 3.20 Å, where S had 3 Sc at 2.53 to 2.55 Å and 1 Ca at 3.07 Å.", "In HSE06 some of the charge is in a band at a charge of 0, so that state is left out.", "At a charge of −1 the extra electrons spread widely from each of the search's usual starting structures that settled in PBEsol, whose conduction band lies too low. So four distorted starting structures were relaxed again at a k-point where that band lies 0.36 eV higher. None gave a settled structure with those electrons localised in the gap. A DX centre isn't ruled out.", "These further numbers aren't settled. A state at a charge of 0 isn't counted, since some of the charge is in a band. If it is counted, then by HSE06's own states, at +1 and 0, (+1/0) lies 0.12 eV inside the conduction band. The energy of so spread an electron depends on the cell. At its one k-point, the perfect crystal's lowest empty level lies 0.30 eV above the conduction-band bottom, and the electron gains up to 0.08 eV by exchange with itself."], "on_the_method": {"known_error": "Twenty donors' levels were 0.13 eV from measured ones on average, but the eight deeper than 0.1 eV were 0.3 off and the worst 1.2."}}, "run_times": {"this_property": ["Our DFT code, r²SCAN single point (28 atoms, 20 k-points): 19 s on 4 vCPUs (Intel Xeon 6975P-C).", "Our DFT code, HSE06 single point with band energies (28 atoms, 24 k-points, bands at 2 k-points): 3.5 min on 32 vCPUs (AMD EPYC).", "Our DFT code, r²SCAN single point with band energies (28 atoms, 48 k-points, bands at 4 k-points): 11 s on 16 vCPUs (AMD EPYC).", "Our DFT code, r²SCAN DFPT Γ-point phonons, permittivity and Born charges with their ground state (28 atoms, 24 k-points, further k-points of its own for the field's response): 3.0 min on 16 vCPUs (AMD EPYC).", "pydefect, finite-size charge corrections, 12 runs: 2 s each on 4 vCPUs, summing to 24 s.", "Its runs, timed or not, include those on the perfect crystal, and the semilocal search for the defect's structures."]}}